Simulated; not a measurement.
{"step": "CHCHCCHC* → CHCCHC* + CH*", "face": "Co(0001)", "about": "Part of a network of reactions for the thermal atomic layer deposition of Co on itself. The slab was cut from the crystal at rev-vdW-DF2's lattice (a = 2.478, c = 4.003 Å), and is 6.0 Å thick, with its lowest 50% of atoms held. It's a magnet in rev-vdW-DF2, with up to 1.7 μB on an atom, and the learned potentials that proposed its structures take no spin. In rev-vdW-DF2's tests of this slab with Cl, CO and an adatom, a finer k-mesh than the energies' moved an energy of adsorption by up to 0.02 eV (1.2%), a wider cell (where the site was the same) by 0.01 eV (0.7%), and more held layers by 0.02 eV (0.9%), where the percentages are of those energies' mean size. r²SCAN+rVV10 makes the clean slab a stronger magnet than rev-vdW-DF2 does (1.80 μB an atom against 1.67), and can stand apart on it: counted from CH₄ and H₂, it puts a C atom 0.67 eV higher, against at most 0.13 on the pure metals without spin.", "method": "Plane-wave PAW DFT in our DFT code. rev-vdW-DF2 made the structures and vibrations, from starts that learned potentials proposed, and r²SCAN+rVV10, optB88-vdW and RPBE are single points on those structures. optB88-vdW is close kin to rev-vdW-DF2, so their agreement shows little, and RPBE has no dispersion, so it binds large fragments too weakly. A star marks what is adsorbed. Each fragment is alone in its cell on a clean face, where a film that grows is crowded and rough. Energies are electronic, with no zero-point energy unless they say so. The slab is Co64, with its lowest 32 atoms held, in a cell of 0.85 nm² by 22.5 Å, with a dipole correction. Its k-mesh is 2×2 shifted for structures and 3×3 shifted for energies, which are extrapolated from a Gaussian smearing of 0.2 eV. Each energy had a search for lower electronic states. rev-vdW-DF2's also tested for a magnet, and the other methods have spin only where it found one. Wavenumbers are with the slab held still, so by the reduced mass the stretch of a bond to one of its atoms is too low, by up to about half where that atom is much the lighter. Reactants and products are each at their lowest found, and apart, from runs that aren't among those timed here. Atoms count as bonded within 1.22 times the sum of their covalent radii plus 0.1 Å, and hollows of different stacking aren't told apart.", "search": "The learned potential PET-MAD began 18 scans and 40 guesses with the bonds half made, and refined the lowest, which it also tried at 24 other places. Another learned potential climbed from 32 copies of the lowest tops. DFT tried 3 of the lowest paths, and a lower one may exist. Moves between sites and conformers are taken to be faster than the step. One calculator jumped between all these structures, which is the likely cause of any warning on its trajectory's energy.", "known_errors": ["Against 15 barriers of small molecules on Ru, Rh, Ir and NiAl, derived from measurements (three are those of functionals that match molecular beams, one of them RPBE), the mean absolute error was 0.41 eV (46% of the mean size) in rev-vdW-DF2, 0.50 (55%) in r²SCAN+rVV10, 0.35 (39%) in optB88-vdW and 0.16 (18%) in RPBE. On average rev-vdW-DF2 put the 7 from the gas 0.56 eV (77%) too low, the 5 splittings on the surface 0.29 eV (31%) too low and the 3 recombinations 0.28 eV (22%) too high. In rev-vdW-DF2, 29 differences between them of over 0.2 eV (0.87 on average) were 58% off, and 86% had the right sign. So rev-vdW-DF2 missed our pass mark (0.2 eV and 25%, with differences under 50% off and 85% right in sign). RPBE met it. Trends between faces are barely tested. No measured case had a halogen, a precursor or a large ligand, or was on Mo or a silicide.", "A random 162 steps were searched again on PET-MAD alone, about three times as hard and from another seed. In rev-vdW-DF2 its top was over 0.1 eV lower (about 14% of a typical barrier) in 24, and that much higher in 11. Only 10 of the lower ones were converged saddles that lead to the products, and those were at most 0.5 eV lower.", "As a test of the program alone, VASP made r²SCAN+rVV10 single points on the same structures for 1099 steps of smaller fragments without spin. Its barriers differed from our DFT code's by a mean 0.004 eV (0.6% of their mean size), and by at most 0.03."], "outcome": "The top is a saddle that was converged on DFT's forces, with a negative curvature along its mode. DFT relaxations from its two sides gave the structures before and after it. Those could stop at 0.05 eV/Å, so either may be a shelf and no true minimum.", "top_above_the_reactants_eV": {"rev-vdW-DF2": 1.13, "r²SCAN+rVV10": 1.35, "optB88-vdW": 1.21, "RPBE": 1.21, "range": "0.22 eV, 18% of their mean size (0.22 eV without RPBE)"}, "reaction_energy_eV": {"rev-vdW-DF2": 0.11, "r²SCAN+rVV10": 0.35, "optB88-vdW": 0.16, "RPBE": 0.17, "range": "0.24 eV, 122% of their mean size (0.24 eV without RPBE)", "signs": "agree"}, "rates": {"about": "By transition-state theory, at kT/h over the highest in free energy of the top and the two sides, with no tunnelling, diffusion or count of equivalent paths. Where two fragments meet, a constant is per site, and is to be multiplied by both coverages. The adsorbate's atoms vibrate harmonically on a rigid slab, with imaginary modes and those under 50 cm⁻¹ raised to that, which understates the entropy of what is loosely bound.", "°C": [200, 300, 400], "forward": {"rev-vdW-DF2_zero_point_change_to_the_top_eV": -0.08, "rev-vdW-DF2_prefactor_over_the_top_at_300_°C_per_s": "1.1e+13", "log10_rate_constant_per_s": {"rev-vdW-DF2": [1.8, 3.9, 5.3], "r²SCAN+rVV10": [-0.5, 1.9, 3.6], "optB88-vdW": [1.0, 3.2, 4.7], "RPBE": [0.9, 3.1, 4.7], "range": [2.3, 2.0, 1.7], "range_without_RPBE": [2.3, 2.0, 1.7]}}, "backward": {"rev-vdW-DF2_zero_point_change_to_the_top_eV": 0.0, "rev-vdW-DF2_prefactor_over_the_top_at_300_°C_per_s": "7.6e+12", "log10_rate_constant_per_s": {"rev-vdW-DF2": [2.0, 4.0, 5.3], "r²SCAN+rVV10": [2.2, 4.1, 5.4], "optB88-vdW": [1.7, 3.7, 5.1], "RPBE": [1.7, 3.7, 5.1], "range": [0.5, 0.4, 0.3], "range_without_RPBE": [0.5, 0.4, 0.3]}}}, "in_rev-vdW-DF2": {"apart": {"CHCHCCHC*": "C to 3 Co (×3); C to 1 Co (×2)", "CH*": "C to 3 Co", "CHCCHC*": "C to 3 Co (×3); C to 1 Co"}, "along_the_path": {"before": {"eV_against_the_top_on_the_structures_mesh": -0.48, "parting_C5–C7_Å": 1.48, "bonded": "C to 3 Co (×3); C to 1 Co; C to 2 Co"}, "top": {"eV_against_the_top_on_the_structures_mesh": 0.0, "parting_C5–C7_Å": 1.97, "bonded": "C to 3 Co (×4); C to 1 Co"}, "after": {"eV_against_the_top_on_the_structures_mesh": -0.16, "parting_C5–C7_Å": 2.52, "bonded": "C to 3 Co (×2); C to 1 Co; C to 2 Co (×2)"}}, "at_the_top": {"bonds_to_the_slab_Å": {"C1–Co(s)": [1.85, 1.89, 1.93], "C2–Co(s)": [2.06], "C4–Co(s)": [1.92, 1.97, 2.2], "C5–Co(s)": [1.98, 2.16, 2.22], "C7–Co(s)": [1.83, 1.9, 1.98]}, "own_bonds_Å": {"C1–C2": 1.43, "C2–H3": 1.1, "C2–C4": 1.44, "C4–C5": 1.41, "C5–H6": 1.09, "C7–H8": 1.1}, "bader_charge_e": -1.47, "bader_charges_e": {"C1": -0.5, "C2": -0.05, "H3": 0.07, "C4": -0.35, "C5": -0.26, "H6": 0.08, "C7": -0.52, "H8": 0.07}, "work_function_eV": {"clean": 5.21, "with_it": 4.49}, "d_band_centre_of_the_bonded_atoms_when_clean_eV": -1.39, "moment_of_the_cell_μB": {"clean": 106.89, "with_it": 102.02}, "largest_move_of_a_slab_atom_Å": 0.18, "wavenumbers_cm-1": "199i 214 228 267 311 350 411 423 494 518 550 577 713 783 837 850 927 1028 1115 1237 1358 3001 3021 3023", "structure_Å": "C1 0.00 0.00 1.22; C2 -0.89 -0.79 2.01; H3 -1.52 -0.40 2.82; C4 -1.05 -2.09 1.42; C5 -1.46 -3.43 1.60; H6 -1.70 -3.84 2.59; C7 0.16 -4.51 1.29; H8 0.38 -4.65 2.36; Co(s) 1.30 -0.73 0.06; Co(s) 0.01 1.45 0.08; Co(s) -1.29 -0.75 -0.01; Co(s) -2.56 -2.89 0.04; Co(s) 0.12 -2.90 0.14; Co(s) -1.27 -5.01 0.15; Co(s) 1.33 -5.05 -0.01"}}, "doubts": ["Some of these results are doubtful; see the notes after them."], "notes_on_the_results": {"doubts": ["CHCHCCHC* changes the cell's moment by -3.9 μB in rev-vdW-DF2, but by -1.7 in r²SCAN+rVV10, so their magnetic states may differ.", "The top changes the cell's moment by -4.9 μB in rev-vdW-DF2, but by -2.5 in r²SCAN+rVV10, so their magnetic states may differ."]}, "run_times": ["a search for a fragment's poses with the learned potential PET-MAD (72 atoms): 540 s on 16 vCPUs (Intel Xeon).", "a search for a step's saddles with the learned potential PET-MAD (72 atoms): 1,244 s on 16 vCPUs (Intel Xeon).", "rev-vdW-DF2 search for a saddle and its ends in our DFT code, with the learned potential PET-MAD choosing the steps (72 atoms): 1,041 s on 16 vCPUs (AMD EPYC).", "rev-vdW-DF2 relaxation of a slab in our DFT code (64 atoms): 82 s on 16 vCPUs (Intel Xeon).", "rev-vdW-DF2 single point on a slab in our DFT code, with a search for lower electronic states, 3 runs (64 to 72 atoms): 138 to 374 s each on 16 vCPUs (Intel Xeon).", "r²SCAN+rVV10 single point on a slab in our DFT code, with a search for lower electronic states, 2 runs (64 to 72 atoms): 241 to 528 s each on 16 vCPUs (AMD EPYC, Intel Xeon).", "optB88-vdW single point on a slab in our DFT code, with a search for lower electronic states, 2 runs (64 to 72 atoms): 179 to 277 s each on 16 vCPUs (AMD EPYC, Intel Xeon).", "RPBE single point on a slab in our DFT code, with a search for lower electronic states, 2 runs (64 to 72 atoms): 124 to 312 s each on 16 vCPUs (AMD EPYC, Intel Xeon).", "searches for saddles and their ends with a learned potential, and not DFT (72 atoms): 17 s on one shared H100.", "rev-vdW-DF2 force constants of an adsorbate by finite differences in our DFT code, 2 runs (72 atoms): 520 to 1,125 s each on 16 vCPUs (AMD EPYC, Intel Xeon)."]}